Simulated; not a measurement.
{"formula": "Zr2RuAu", "space_group": "P4/mmm", "property": "Mössbauer parameters", "of": {"nucleus": "197Au"}, "method": {"name": "r²SCAN", "program": "dft", "known_error": "Those of linear gold(I) were 11 to 38% too small, and those of square-planar gold(III) up to 1.9 mm/s off, most of all where the measured one is near zero."}, "notes": ["Spin–orbit coupling is left out, which can move the gradients at and beside Au. In our tests it moved some heavy elements' by next to nothing, and Bi's in Bi₂Se₃ by over half.", "The line was fitted to shifts from −1.47 to +2.45 mm/s, so one outside that range may be further off."], "values": {"sites": {"Au": {"isomer_shift_mm_per_s": null, "quadrupole_splitting_mm_per_s": -0.22, "Vzz_1e21_V_per_m2": -2.05, "asymmetry": 0, "Vzz_axis": "along c"}}}, "structure": {"cell": {"a": 3.226, "c": 7.171}, "sites": [["Zr", "2g", 0, 0, 0.2304], ["Ru", "1c", 0.5, 0.5, 0], ["Au", "1d", 0.5, 0.5, 0.5]], "relaxed_in": "r²SCAN", "starting_structure": "a calculated one from the Alexandria database"}, "ground_state": {"method": "r²SCAN", "program": "dft", "energy_above_hull_meV_per_atom": 79, "magnetic_order": "none"}, "notes_on_the_results": {"notes": ["The parameters are for atoms at rest. Velocities are for the γ ray of 77.3 keV. The splitting has the sign of eQVzz, for the ground level's tabulated quadrupole moment Q of +547 mb (Stone, IAEA, INDC(NDS)-0833, 2021).", "At Au the isomer shift comes out as +5.29 mm/s.", "By Löwdin's projections in the DFT code, Au's d orbitals hold 9.57 electrons, and dxy + dx²−y² − (dxz + dyz)/2 − dz² is +0.02, with z along the axis of Vzz. These counts move charge from anions to cations, so they compare only between sites with like neighbours, and to about 0.03 electron. A positive imbalance makes Vzz more positive, but uneven p orbitals, which aren't counted, often outweigh it.", "The isomer shift is against a source in Pt, from the density at the nucleus by a straight line that is fitted to the measured shifts of 12 sites. It misses those by nearly a fifth of their range, so the shift isn't given as a value."]}, "run_times": {"this_property": ["r²SCAN single point with electric field gradients (4 atoms, 13,520 k-points): 1.9 min on 4 vCPUs (Intel Xeon).", "r²SCAN single point with electric field gradients on a coarser k-mesh as a check (4 atoms, 5,184 k-points): 70 s on 4 vCPUs (Intel Xeon).", "r²SCAN single point (4 atoms, 2,700 k-points): 20 s on 4 vCPUs (AMD EPYC).", "Together these used 14 vCPU-minutes."]}}